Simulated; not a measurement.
{"material": "amorphous Mg₁O₀.₆₁N₀.₂₆ on InGaAs₂", "family": "amorphous insulators on silicon, germanium and other cubic channels", "design": {"channel": "InGaAs2", "host": "Mg", "guest": null, "share": 0.4, "nitrogen": 0.3}, "what": "one periodic stack of amorphous Mg₁O₀.₆₁N₀.₂₆ and InGaAs₂(001), with two interfaces", "formula": "Ga24In24Mg103As40N30O70", "method": "A stack is periodic, with two abrupt interfaces on InGaAs₂(001), and has no native oxide, interlayer, hydrogen or fixed charge. Both of the channel's faces end in Ga and In. The insulator has just enough extra anions to take the electrons of the faces' cut bonds. The channel is an unstrained, ordered cell of eight atoms, and not a random alloy. The insulator was melted and quenched between the faces by the learned potential PET-MAD, with every mass set to 25 u, under restraints that keep the channel whole, its back bonds free of anions, the anions apart and the film unpolarised. Then r²SCAN relaxed it for up to about eight steps at one k-point, with the channel's inner planes held, and lined up the two sides by the potentials at their atoms. The insulator's edges are medians over 6 cells of the glass alone, which PET-MAD quenched and r²SCAN relaxed. They are from PBE0 with 1/ε∞ of exact exchange, in one snapshot of PET-MAD's zero-point and 300 K vibrations. The channel's edges are HSE06's at r²SCAN's lattice, with the valence edge raised as spin–orbit coupling raises r²SCAN's. The code is our DFT code, but for the channel's lattice and spin–orbit shift and the glass's ε∞, which are VASP's.", "check_against_measurements": {"summary": "This method failed its check, against internal photoemission from one group on 12 channels and photoemission from seven groups on silicon. Between channels, a change in the insulator's conduction edge over the channel's valence edge was 0.68 eV off (root mean square), where 0.5 was allowed and predicting no change gives 0.70. A change of insulator was 0.69 eV off for electrons, against 0.64, and 0.87 for holes, against 0.92. Without silica, both were about twice as far off as predicting no change. Against internal photoemission, the conduction edges of insulators other than silica lay 0.5 eV too low on silicon, on average, and 0.5 eV too high on germanium. Barriers for holes were 0.7 eV too high on average, and Al₂O₃'s and HfO₂'s on silicon 0.9 to 2.3 eV too high. Nine of the alloy channels weren't compared, SiGe among them. The channel's gap, which the barrier for electrons subtracts, is unchecked, as are the density, the permittivity and the bonds.", "properties": {}}, "caveats": ["The potential feels no long-range field, and it sets where the ions near the interface end up, and so the interface's dipole. Melting eight pairs again in r²SCAN moved their mean barriers by up to 0.7 eV, and the standard errors leave that out.", "A stack has a gap if r²SCAN gives it over 0.3 eV at its one k-point. The others are averaged in, and the mean is unsound if they are the majority.", "By our own rule, a cell is partly crystallised if its cations' strongest Bragg peak is over half a perfect crystal's. Glassy ones have 0.15 to 0.4 of it, and some lie between.", "The hybrid's gaps of these glasses can miss those of real films by about 2 eV either way. Silica's is 9.9 eV against a measured 8.9 (Afanas'ev and Stesmans, 2000)."], "this_stack": {"electron_barrier_ev": 1.323, "hole_barrier_ev": 1.411, "r2scan_gap_at_one_k_point_ev": 1.357}, "mean_of_all_stacks": {"electron_barrier_ev": 1.502, "hole_barrier_ev": 1.232, "percent_with_a_gap": 80.0}, "partly_crystallised": false, "strongest_bragg_peak_of_the_cations": 0.15, "mean_atom_of_the_channel_faces": {"bonds_to_insulator_anions": 1.938, "bonds_to_insulator_cations": 0.812, "bonds_along_the_face": 0.0, "share_with_under_four_bonds": 0.062}, "largest_force_left_ev_angstrom": 0.084, "quench_ps": 14.1, "structure_from_learned_potential": {"lattice_angstrom": [[11.782, 0.0, 0.0], [0.0, 11.782, 0.0], [0.0, 0.0, 34.901]], "sites_fractional": [["Ga", 0.9917, 0.9964, 0.4217], ["In", 0.2814, 0.2613, 0.4193], ["Ga", 0.9935, 0.4983, 0.4207], ["In", 0.2453, 0.7777, 0.4167], ["Ga", 0.4777, 0.9747, 0.4089], ["In", 0.7991, 0.2873, 0.4193], ["Ga", 0.4908, 0.4718, 0.4308], ["In", 0.7967, 0.8061, 0.4328], ["As", 0.1197, 0.3735, 0.3816], ["As", 0.4034, 0.1424, 0.3735], ["As", 0.0941, 0.8739, 0.375], ["As", 0.3894, 0.6252, 0.3875], ["As", 0.6178, 0.3727, 0.3814], ["As", 0.8951, 0.133, 0.3787], ["As", 0.6289, 0.8629, 0.382], ["As", 0.881, 0.6395, 0.3836], ["Ga", 0.0069, 0.2525, 0.3359], ["In", 0.2532, 0.0, 0.3414], ["Ga", 0.9927, 0.7458, 0.3351], ["In", 0.2558, 0.506, 0.3401], ["Ga", 0.5152, 0.264, 0.3339], ["In", 0.7519, 0.0041, 0.3386], ["Ga", 0.5006, 0.7442, 0.3391], ["In", 0.7489, 0.5042, 0.339], ["As", 0.1151, 0.125, 0.2954], ["As", 0.385, 0.375, 0.2954], ["As", 0.1151, 0.625, 0.2954], ["As", 0.385, 0.875, 0.2954], ["As", 0.6151, 0.125, 0.2954], ["As", 0.885, 0.375, 0.2954], ["As", 0.6151, 0.625, 0.2954], ["As", 0.885, 0.875, 0.2954], ["Ga", 0.0, 0.0, 0.2532], ["In", 0.25, 0.25, 0.2532], ["Ga", 0.0, 0.5, 0.2532], ["In", 0.25, 0.75, 0.2532], ["Ga", 0.5, 0.0, 0.2532], ["In", 0.75, 0.25, 0.2532], ["Ga", 0.5, 0.5, 0.2532], ["In", 0.75, 0.75, 0.2532], ["As", 0.1151, 0.375, 0.211], ["As", 0.385, 0.125, 0.211], ["As", 0.1151, 0.875, 0.211], ["As", 0.385, 0.625, 0.211], ["As", 0.6151, 0.375, 0.211], ["As", 0.885, 0.125, 0.211], ["As", 0.6151, 0.875, 0.211], ["As", 0.885, 0.625, 0.211], ["Ga", 0.0, 0.25, 0.1688], ["In", 0.25, 0.0, 0.1688], ["Ga", 0.0, 0.75, 0.1688], ["In", 0.25, 0.5, 0.1688], ["Ga", 0.5, 0.25, 0.1688], ["In", 0.75, 0.0, 0.1688], ["Ga", 0.5, 0.75, 0.1688], ["In", 0.75, 0.5, 0.1688], ["As", 0.1151, 0.125, 0.1266], ["As", 0.385, 0.375, 0.1266], ["As", 0.1151, 0.625, 0.1266], ["As", 0.385, 0.875, 0.1266], ["As", 0.6151, 0.125, 0.1266], ["As", 0.885, 0.375, 0.1266], ["As", 0.6151, 0.625, 0.1266], ["As", 0.885, 0.875, 0.1266], ["Ga", 0.0014, 0.0016, 0.0842], ["In", 0.2476, 0.2518, 0.0856], ["Ga", 0.9905, 0.5078, 0.0845], ["In", 0.2401, 0.7556, 0.083], ["Ga", 0.5022, 0.0023, 0.0865], ["In", 0.7423, 0.2597, 0.0824], ["Ga", 0.4967, 0.5014, 0.0825], ["In", 0.756, 0.744, 0.0852], ["As", 0.1053, 0.3745, 0.0447], ["As", 0.3864, 0.1278, 0.0453], ["As", 0.1239, 0.8943, 0.0375], ["As", 0.3631, 0.6188, 0.0402], ["As", 0.6164, 0.3906, 0.0346], ["As", 0.8825, 0.1273, 0.043], ["As", 0.6146, 0.8716, 0.0473], ["As", 0.8987, 0.6429, 0.0392], ["Ga", 0.016, 0.2341, 0.0028], ["In", 0.3052, 0.976, 0.999], ["Ga", 0.0068, 0.8036, 0.9881], ["In", 0.2216, 0.4863, 0.9953], ["Ga", 0.4659, 0.2668, 0.0011], ["In", 0.755, 0.9867, 0.0055], ["Ga", 0.4854, 0.7578, 0.0062], ["In", 0.749, 0.5523, 0.9941], ["O", 0.0447, 0.3228, 0.657], ["Mg", 0.0281, 0.8595, 0.5719], ["N", 0.892, 0.9332, 0.4594], ["O", 0.7663, 0.7047, 0.8243], ["O", 0.6171, 0.5717, 0.553], ["Mg", 0.6108, 0.4621, 0.6462], ["O", 0.8719, 0.8909, 0.9716], ["O", 0.2917, 0.1679, 0.8013], ["Mg", 0.535, 0.1022, 0.7168], ["Mg", 0.1478, 0.2122, 0.6327], ["Mg", 0.28, 0.0042, 0.4588], ["O", 0.8453, 0.7639, 0.6596], ["O", 0.0058, 0.6068, 0.8675], ["Mg", 0.482, 0.5128, 0.975], ["N", 0.1228, 0.7623, 0.6104], ["Mg", 0.3221, 0.5464, 0.5572], ["N", 0.0079, 0.1032, 0.8127], ["O", 0.266, 0.6052, 0.5092], ["Mg", 0.2101, 0.2897, 0.7689], ["Mg", 0.5327, 0.0409, 0.858], ["Mg", 0.1041, 0.1891, 0.4861], ["O", 0.3553, 0.4, 0.452], ["Mg", 0.7297, 0.5275, 0.8143], ["O", 0.9198, 0.8625, 0.8709], ["Mg", 0.2895, 0.202, 0.7016], ["Mg", 0.9146, 0.5163, 0.9055], ["Mg", 0.7987, 0.8534, 0.7048], ["Mg", 0.5645, 0.9157, 0.941], ["Mg", 0.6257, 0.7647, 0.7965], ["Mg", 0.355, 0.4366, 0.6883], ["Mg", 0.7914, 0.9784, 0.9233], ["O", 0.2749, 0.1756, 0.4731], ["O", 0.7647, 0.3852, 0.6322], ["O", 0.6671, 0.0264, 0.5186], ["N", 0.3854, 0.664, 0.5983], ["N", 0.1431, 0.1611, 0.731], ["N", 0.2253, 0.8299, 0.4757], ["O", 0.7225, 0.1962, 0.4635], ["Mg", 0.7554, 0.5408, 0.4487], ["Mg", 0.7702, 0.5007, 0.5649], ["O", 0.2368, 0.5601, 0.6778], ["O", 0.8258, 0.1421, 0.6653], ["Mg", 0.2214, 0.4761, 0.4769], ["Mg", 0.0198, 0.2752, 0.7123], ["Mg", 0.0868, 0.4764, 0.6742], ["O", 0.6531, 0.6258, 0.6366], ["O", 0.5019, 0.5169, 0.6856], ["Mg", 0.6715, 0.4489, 0.9139], ["Mg", 0.1564, 0.1311, 0.923], ["Mg", 0.9414, 0.7295, 0.8375], ["N", 0.9666, 0.3593, 0.8794], ["Mg", 0.8847, 0.4437, 0.742], ["Mg", 0.2727, 0.7034, 0.7077], ["O", 0.3138, 0.2931, 0.6531], ["Mg", 0.4843, 0.6581, 0.6525], ["O", 0.3708, 0.3874, 0.9803], ["O", 0.1519, 0.5014, 0.9421], ["Mg", 0.6071, 0.6306, 0.501], ["Mg", 0.8963, 0.2303, 0.9229], ["Mg", 0.751, 0.8406, 0.8599], ["Mg", 0.841, 0.6938, 0.7713], ["Mg", 0.4852, 0.9705, 0.5995], ["O", 0.5497, 0.1742, 0.7676], ["N", 0.4098, 0.9552, 0.884], ["Mg", 0.6287, 0.5481, 0.7271], ["Mg", 0.85, 0.751, 0.9329], ["Mg", 0.4755, 0.2174, 0.6479], ["N", 0.4696, 0.9338, 0.752], ["Mg", 0.0813, 0.2563, 0.8435], ["Mg", 0.1108, 0.3575, 0.9185], ["N", 0.6003, 0.4447, 0.7762], ["O", 0.4292, 0.7743, 0.6894], ["Mg", 0.5573, 0.1433, 0.548], ["O", 0.947, 0.2106, 0.591], ["N", 0.7017, 0.3338, 0.549], ["O", 0.1155, 0.0087, 0.8877], ["O", 0.4739, 0.7198, 0.9067], ["Mg", 0.1276, 0.6908, 0.4939], ["O", 0.6936, 0.4427, 0.8595], ["Mg", 0.8187, 0.0915, 0.72], ["N", 0.5166, 0.2012, 0.8748], ["Mg", 0.8876, 0.1978, 0.7874], ["N", 0.6064, 0.103, 0.6043], ["O", 0.0753, 0.5575, 0.4638], ["O", 0.2744, 0.5648, 0.8705], ["Mg", 0.2469, 0.9433, 0.8581], ["O", 0.2054, 0.4752, 0.5918], ["N", 0.8802, 0.4212, 0.4503], ["O", 0.0476, 0.4466, 0.7269], ["O", 0.6093, 0.2233, 0.6833], ["Mg", 0.2852, 0.7993, 0.5897], ["Mg", 0.5832, 0.1148, 0.4721], ["O", 0.4136, 0.3861, 0.8236], ["O", 0.5036, 0.474, 0.9201], ["Mg", 0.6762, 0.083, 0.6567], ["O", 0.5186, 0.3533, 0.6127], ["Mg", 0.6506, 0.3321, 0.4931], ["O", 0.087, 0.0554, 0.6461], ["O", 0.0134, 0.7756, 0.5223], ["O", 0.3265, 0.9357, 0.4064], ["O", 0.6696, 0.9811, 0.7029], ["Mg", 0.1213, 0.3607, 0.5598], ["Mg", 0.5358, 0.7068, 0.5717], ["N", 0.6012, 0.4906, 0.4674], ["Mg", 0.867, 0.2828, 0.5451], ["Mg", 0.6243, 0.6854, 0.9289], ["N", 0.4199, 0.8617, 0.9724], ["Mg", 0.9881, 0.4414, 0.4982], ["Mg", 0.7434, 0.7493, 0.6126], ["Mg", 0.3306, 0.3454, 0.598], ["O", 0.8424, 0.6679, 0.5741], ["O", 0.9762, 0.568, 0.6442], ["O", 0.2159, 0.221, 0.5802], ["Mg", 0.6749, 0.2705, 0.6026], ["Mg", 0.0786, 0.0158, 0.7035], ["Mg", 0.268, 0.0572, 0.5667], ["Mg", 0.9931, 0.0887, 0.5567], ["Mg", 0.3564, 0.9302, 0.7018], ["N", 0.2454, 0.2769, 0.8886], ["N", 0.2409, 0.6752, 0.7696], ["Mg", 0.3548, 0.7371, 0.4957], ["O", 0.2742, 0.0644, 0.9508], ["O", 0.1337, 0.3521, 0.5024], ["Mg", 0.7664, 0.3043, 0.6842], ["Mg", 0.8593, 0.7269, 0.5222], ["N", 0.6965, 0.8321, 0.9141], ["O", 0.4306, 0.023, 0.5476], ["Mg", 0.5457, 0.4192, 0.5591], ["Mg", 0.6259, 0.9999, 0.7753], ["O", 0.9258, 0.9605, 0.721], ["N", 0.0421, 0.2287, 0.9527], ["N", 0.0298, 0.7365, 0.9415], ["N", 0.6966, 0.7389, 0.7407], ["Mg", 0.378, 0.7986, 0.7778], ["Mg", 0.153, 0.077, 0.7845], ["Mg", 0.9924, 0.5909, 0.5869], ["Mg", 0.0674, 0.854, 0.9017], ["Mg", 0.3994, 0.3356, 0.9227], ["Mg", 0.0729, 0.9166, 0.4935], ["O", 0.6677, 0.0445, 0.9559], ["N", 0.774, 0.5808, 0.9347], ["O", 0.9435, 0.1659, 0.5105], ["O", 0.7603, 0.6861, 0.4796], ["Mg", 0.0075, 0.7345, 0.6533], ["N", 0.8269, 0.1076, 0.8867], ["O", 0.4786, 0.9925, 0.4621], ["Mg", 0.1418, 0.6304, 0.905], ["O", 0.7858, 0.053, 0.7774], ["O", 0.7458, 0.249, 0.8179], ["Mg", 0.5672, 0.8339, 0.7165], ["Mg", 0.2556, 0.4206, 0.8471], ["Mg", 0.5241, 0.9256, 0.5129], ["N", 0.8488, 0.2694, 0.7363], ["Mg", 0.9678, 0.0308, 0.8634], ["Mg", 0.3478, 0.8245, 0.9192], ["Mg", 0.4323, 0.5814, 0.8837], ["Mg", 0.9294, 0.0833, 0.6287], ["Mg", 0.3988, 0.1029, 0.918], ["Mg", 0.1353, 0.8139, 0.7623], ["N", 0.1337, 0.3963, 0.8072], ["Mg", 0.1799, 0.9152, 0.6434], ["Mg", 0.6361, 0.1861, 0.9243], ["O", 0.8839, 0.5338, 0.7897], ["Mg", 0.378, 0.0379, 0.7842], ["Mg", 0.9254, 0.9599, 0.7788], ["N", 0.633, 0.9318, 0.8291], ["O", 0.8912, 0.9711, 0.5828], ["O", 0.9749, 0.7965, 0.7852], ["Mg", 0.8013, 0.3072, 0.8665], ["O", 0.1045, 0.0444, 0.4556], ["O", 0.5805, 0.6451, 0.9828], ["O", 0.2138, 0.7862, 0.8804], ["N", 0.463, 0.6995, 0.8199], ["Mg", 0.5834, 0.3306, 0.8392], ["Mg", 0.816, 0.0736, 0.4879], ["O", 0.7666, 0.4855, 0.7033], ["O", 0.1203, 0.9887, 0.5454], ["O", 0.7469, 0.3079, 0.9244], ["O", 0.5049, 0.7595, 0.515], ["Mg", 0.9285, 0.3587, 0.6181], ["O", 0.4026, 0.0884, 0.6842], ["O", 0.5178, 0.2319, 0.5025], ["O", 0.4873, 0.2137, 0.9522], ["N", 0.9521, 0.441, 0.5577], ["Mg", 0.8106, 0.5894, 0.6627], ["Mg", 0.2315, 0.6096, 0.6243], ["Mg", 0.7192, 0.985, 0.5735], ["Mg", 0.3686, 0.2936, 0.5011], ["Mg", 0.4606, 0.3215, 0.7689], ["Mg", 0.3636, 0.2295, 0.8475], ["O", 0.3346, 0.339, 0.734], ["Mg", 0.9962, 0.4741, 0.8317], ["O", 0.2438, 0.9286, 0.7984], ["Mg", 0.1464, 0.5229, 0.7652], ["O", 0.3154, 0.9482, 0.6103], ["Mg", 0.2701, 0.686, 0.8328], ["O", 0.3854, 0.3973, 0.5456], ["Mg", 0.4691, 0.5368, 0.7997], ["O", 0.622, 0.849, 0.5886], ["Mg", 0.5073, 0.8184, 0.862], ["Mg", 0.7489, 0.0855, 0.8347], ["N", 0.1841, 0.8653, 0.7024], ["Mg", 0.6887, 0.2872, 0.7656]]}, "structure_after_r2scan": {"lattice_angstrom": [[11.782, 0.0, 0.0], [0.0, 11.782, 0.0], [0.0, 0.0, 34.901]], "sites_fractional": [["Ga", 0.9945, 0.989, 0.4214], ["In", 0.2845, 0.2534, 0.4193], ["Ga", 0.9964, 0.4906, 0.4206], ["In", 0.2487, 0.7715, 0.4162], ["Ga", 0.4805, 0.9668, 0.4087], ["In", 0.7999, 0.2802, 0.4191], ["Ga", 0.4959, 0.4623, 0.4309], ["In", 0.8014, 0.7961, 0.4331], ["As", 0.1224, 0.3666, 0.3817], ["As", 0.4077, 0.1374, 0.3736], ["As", 0.0968, 0.8687, 0.3747], ["As", 0.3932, 0.62, 0.3875], ["As", 0.62, 0.3675, 0.3809], ["As", 0.8987, 0.1281, 0.3785], ["As", 0.6323, 0.8562, 0.3822], ["As", 0.8859, 0.6341, 0.3834], ["Ga", 0.0063, 0.2512, 0.3358], ["In", 0.2537, 0.9989, 0.3419], ["Ga", 0.9926, 0.7442, 0.3348], ["In", 0.2552, 0.5038, 0.3405], ["Ga", 0.5142, 0.2622, 0.3337], ["In", 0.7511, 0.0021, 0.3393], ["Ga", 0.5005, 0.7431, 0.3391], ["In", 0.7488, 0.5038, 0.3395], ["As", 0.1151, 0.125, 0.2954], ["As", 0.385, 0.375, 0.2954], ["As", 0.1151, 0.625, 0.2954], ["As", 0.385, 0.875, 0.2954], ["As", 0.6151, 0.125, 0.2954], ["As", 0.885, 0.375, 0.2954], ["As", 0.6151, 0.625, 0.2954], ["As", 0.885, 0.875, 0.2954], ["Ga", 0.0, 0.0, 0.2532], ["In", 0.25, 0.25, 0.2532], ["Ga", 0.0, 0.5, 0.2532], ["In", 0.25, 0.75, 0.2532], ["Ga", 0.5, 0.0, 0.2532], ["In", 0.75, 0.25, 0.2532], ["Ga", 0.5, 0.5, 0.2532], ["In", 0.75, 0.75, 0.2532], ["As", 0.1151, 0.375, 0.211], ["As", 0.385, 0.125, 0.211], ["As", 0.1151, 0.875, 0.211], ["As", 0.385, 0.625, 0.211], ["As", 0.6151, 0.375, 0.211], ["As", 0.885, 0.125, 0.211], ["As", 0.6151, 0.875, 0.211], ["As", 0.885, 0.625, 0.211], ["Ga", 0.0, 0.25, 0.1688], ["In", 0.25, 0.0, 0.1688], ["Ga", 0.0, 0.75, 0.1688], ["In", 0.25, 0.5, 0.1688], ["Ga", 0.5, 0.25, 0.1688], ["In", 0.75, 0.0, 0.1688], ["Ga", 0.5, 0.75, 0.1688], ["In", 0.75, 0.5, 0.1688], ["As", 0.1151, 0.125, 0.1266], ["As", 0.385, 0.375, 0.1266], ["As", 0.1151, 0.625, 0.1266], ["As", 0.385, 0.875, 0.1266], ["As", 0.6151, 0.125, 0.1266], ["As", 0.885, 0.375, 0.1266], ["As", 0.6151, 0.625, 0.1266], ["As", 0.885, 0.875, 0.1266], ["Ga", 0.0028, 0.9989, 0.0837], ["In", 0.2502, 0.2485, 0.0852], ["Ga", 0.9927, 0.5055, 0.0842], ["In", 0.2413, 0.7543, 0.0828], ["Ga", 0.5037, 0.0004, 0.0864], ["In", 0.7466, 0.254, 0.0825], ["Ga", 0.4988, 0.4975, 0.0823], ["In", 0.759, 0.7413, 0.0848], ["As", 0.1029, 0.3672, 0.045], ["As", 0.3864, 0.1201, 0.0451], ["As", 0.1223, 0.8888, 0.037], ["As", 0.3618, 0.6099, 0.0415], ["As", 0.6181, 0.3827, 0.0354], ["As", 0.8803, 0.1184, 0.0418], ["As", 0.6124, 0.8651, 0.0477], ["As", 0.9013, 0.6389, 0.0383], ["Ga", 0.017, 0.2246, 0.0029], ["In", 0.3078, 0.9628, 0.999], ["Ga", 0.005, 0.792, 0.9878], ["In", 0.223, 0.4761, 0.996], ["Ga", 0.4678, 0.2594, 0.0017], ["In", 0.7525, 0.9742, 0.0044], ["Ga", 0.4877, 0.7443, 0.0079], ["In", 0.7495, 0.5402, 0.995], ["O", 0.0519, 0.3071, 0.6568], ["Mg", 0.0352, 0.8465, 0.5712], ["N", 0.8967, 0.9238, 0.4591], ["O", 0.7676, 0.6871, 0.8245], ["O", 0.6226, 0.5583, 0.5524], ["Mg", 0.616, 0.4457, 0.6466], ["O", 0.8697, 0.877, 0.9716], ["O", 0.3136, 0.1719, 0.798], ["Mg", 0.5417, 0.0844, 0.7166], ["Mg", 0.1563, 0.1966, 0.6331], ["Mg", 0.2836, 0.9939, 0.4585], ["O", 0.8498, 0.7465, 0.66], ["O", 0.0067, 0.5905, 0.8677], ["Mg", 0.4808, 0.5054, 0.9735], ["N", 0.1283, 0.7473, 0.6097], ["Mg", 0.3272, 0.533, 0.5567], ["N", 0.0229, 0.0904, 0.8118], ["O", 0.2708, 0.5936, 0.5089], ["Mg", 0.2098, 0.2778, 0.7678], ["Mg", 0.537, 0.0205, 0.86], ["Mg", 0.1087, 0.1783, 0.4854], ["O", 0.3602, 0.3904, 0.4516], ["Mg", 0.7323, 0.5105, 0.8152], ["O", 0.9278, 0.8482, 0.8677], ["Mg", 0.2971, 0.1907, 0.7019], ["Mg", 0.9133, 0.4987, 0.9049], ["Mg", 0.805, 0.8379, 0.7053], ["Mg", 0.559, 0.9008, 0.9387], ["Mg", 0.6234, 0.7456, 0.7975], ["Mg", 0.3592, 0.4245, 0.688], ["Mg", 0.7903, 0.9632, 0.9224], ["O", 0.2796, 0.1654, 0.4723], ["O", 0.7714, 0.3706, 0.6328], ["O", 0.6729, 0.0139, 0.5183], ["N", 0.3909, 0.6483, 0.5979], ["N", 0.1515, 0.1462, 0.7307], ["N", 0.2291, 0.8195, 0.4752], ["O", 0.7261, 0.1854, 0.4627], ["Mg", 0.7609, 0.5302, 0.4495], ["Mg", 0.7759, 0.4874, 0.5646], ["O", 0.2421, 0.5479, 0.6776], ["O", 0.8339, 0.1265, 0.6654], ["Mg", 0.2262, 0.4652, 0.4765], ["Mg", 0.0256, 0.2587, 0.712], ["Mg", 0.0927, 0.4614, 0.6742], ["O", 0.6591, 0.6082, 0.6359], ["O", 0.5069, 0.5031, 0.6855], ["Mg", 0.6745, 0.4314, 0.915], ["Mg", 0.1624, 0.1197, 0.9235], ["Mg", 0.9453, 0.7112, 0.8363], ["N", 0.9696, 0.3432, 0.8794], ["Mg", 0.8901, 0.4267, 0.7425], ["Mg", 0.2852, 0.6895, 0.7078], ["O", 0.3205, 0.2808, 0.6531], ["Mg", 0.4904, 0.6422, 0.6511], ["O", 0.3723, 0.3795, 0.9814], ["O", 0.1556, 0.4883, 0.9426], ["Mg", 0.611, 0.6188, 0.5006], ["Mg", 0.9005, 0.2125, 0.9225], ["Mg", 0.7565, 0.8258, 0.8586], ["Mg", 0.8387, 0.6765, 0.7714], ["Mg", 0.4916, 0.9562, 0.5995], ["O", 0.5473, 0.1601, 0.7673], ["N", 0.4268, 0.9347, 0.8917], ["Mg", 0.6308, 0.5295, 0.7276], ["Mg", 0.851, 0.7357, 0.933], ["Mg", 0.4818, 0.2034, 0.6483], ["N", 0.4759, 0.9229, 0.7494], ["Mg", 0.0856, 0.2426, 0.8436], ["Mg", 0.1129, 0.3449, 0.9187], ["N", 0.6026, 0.4299, 0.7773], ["O", 0.4343, 0.7599, 0.6869], ["Mg", 0.5622, 0.1299, 0.5481], ["O", 0.9509, 0.1961, 0.5907], ["N", 0.7069, 0.3204, 0.5491], ["O", 0.1232, 0.9956, 0.8887], ["O", 0.4756, 0.6941, 0.9082], ["Mg", 0.132, 0.6799, 0.4934], ["O", 0.6996, 0.4259, 0.8606], ["Mg", 0.8279, 0.0758, 0.7201], ["N", 0.5218, 0.1833, 0.8744], ["Mg", 0.8933, 0.1816, 0.788], ["N", 0.614, 0.0885, 0.6043], ["O", 0.0806, 0.5465, 0.4633], ["O", 0.2746, 0.552, 0.8709], ["Mg", 0.2638, 0.9321, 0.8622], ["O", 0.2101, 0.4619, 0.5912], ["N", 0.8848, 0.4116, 0.4502], ["O", 0.053, 0.4319, 0.7269], ["O", 0.6164, 0.2079, 0.6835], ["Mg", 0.2917, 0.7842, 0.5891], ["Mg", 0.5871, 0.1035, 0.4716], ["O", 0.4189, 0.3803, 0.8272], ["O", 0.5062, 0.4552, 0.9203], ["Mg", 0.6841, 0.0696, 0.6569], ["O", 0.5252, 0.3383, 0.6127], ["Mg", 0.6549, 0.3191, 0.4933], ["O", 0.0938, 0.0394, 0.6457], ["O", 0.0171, 0.7645, 0.5215], ["O", 0.3305, 0.9279, 0.4063], ["O", 0.6796, 0.9682, 0.7039], ["Mg", 0.1267, 0.3467, 0.5595], ["Mg", 0.5404, 0.6927, 0.5711], ["N", 0.6068, 0.4778, 0.4675], ["Mg", 0.8723, 0.2698, 0.5451], ["Mg", 0.628, 0.6697, 0.9296], ["N", 0.4194, 0.8438, 0.9738], ["Mg", 0.9935, 0.4285, 0.4976], ["Mg", 0.7489, 0.7327, 0.6125], ["Mg", 0.3359, 0.3318, 0.5979], ["O", 0.8487, 0.6532, 0.574], ["O", 0.9813, 0.5505, 0.6433], ["O", 0.2221, 0.2065, 0.5801], ["Mg", 0.6815, 0.2566, 0.6026], ["Mg", 0.0879, 0.002, 0.7037], ["Mg", 0.2734, 0.0424, 0.5667], ["Mg", 0.9984, 0.0757, 0.5561], ["Mg", 0.3628, 0.9186, 0.7014], ["N", 0.2476, 0.2639, 0.8889], ["N", 0.2423, 0.6649, 0.7697], ["Mg", 0.3589, 0.7251, 0.4944], ["O", 0.2813, 0.0628, 0.9532], ["O", 0.1397, 0.3402, 0.5019], ["Mg", 0.7733, 0.2879, 0.6846], ["Mg", 0.8634, 0.7149, 0.5227], ["N", 0.6972, 0.8158, 0.9124], ["O", 0.4365, 0.0088, 0.5477], ["Mg", 0.5517, 0.4059, 0.5593], ["Mg", 0.6426, 0.9667, 0.7719], ["O", 0.9356, 0.9445, 0.7212], ["N", 0.0453, 0.216, 0.9531], ["N", 0.0318, 0.7255, 0.9412], ["N", 0.6974, 0.7285, 0.7417], ["Mg", 0.3757, 0.8064, 0.7812], ["Mg", 0.1761, 0.0623, 0.7861], ["Mg", 0.9988, 0.575, 0.586], ["Mg", 0.0726, 0.8406, 0.9007], ["Mg", 0.3961, 0.3235, 0.9246], ["Mg", 0.0763, 0.9057, 0.4926], ["O", 0.6654, 0.0284, 0.9547], ["N", 0.776, 0.5654, 0.9354], ["O", 0.9492, 0.1544, 0.5099], ["O", 0.7645, 0.6758, 0.4799], ["Mg", 0.0108, 0.7173, 0.6515], ["N", 0.8315, 0.0905, 0.8853], ["O", 0.4839, 0.9801, 0.4619], ["Mg", 0.1431, 0.6159, 0.905], ["O", 0.7956, 0.0348, 0.778], ["O", 0.7488, 0.2332, 0.8173], ["Mg", 0.5679, 0.8147, 0.7158], ["Mg", 0.2565, 0.4079, 0.8476], ["Mg", 0.5297, 0.913, 0.5124], ["N", 0.8549, 0.2527, 0.7365], ["Mg", 0.9758, 0.0174, 0.8624], ["Mg", 0.3518, 0.7994, 0.9213], ["Mg", 0.4348, 0.5587, 0.8826], ["Mg", 0.9365, 0.0691, 0.6284], ["Mg", 0.4077, 0.0899, 0.9205], ["Mg", 0.1214, 0.7814, 0.754], ["N", 0.137, 0.3829, 0.8071], ["Mg", 0.1851, 0.8979, 0.6433], ["Mg", 0.6377, 0.1736, 0.9249], ["O", 0.8862, 0.5173, 0.79], ["Mg", 0.4121, 0.0449, 0.7838], ["Mg", 0.9384, 0.9464, 0.7792], ["N", 0.6338, 0.9151, 0.8282], ["O", 0.8975, 0.9568, 0.5824], ["O", 0.9748, 0.7766, 0.7829], ["Mg", 0.8048, 0.2891, 0.8665], ["O", 0.1088, 0.0348, 0.4549], ["O", 0.5831, 0.6329, 0.9838], ["O", 0.2209, 0.7736, 0.8814], ["N", 0.4637, 0.687, 0.8204], ["Mg", 0.5871, 0.3179, 0.8397], ["Mg", 0.8209, 0.0635, 0.4871], ["O", 0.7713, 0.471, 0.7042], ["O", 0.1259, 0.9762, 0.5446], ["O", 0.7519, 0.291, 0.9251], ["O", 0.5081, 0.7471, 0.5145], ["Mg", 0.9351, 0.3443, 0.6181], ["O", 0.4089, 0.0767, 0.6834], ["O", 0.5223, 0.2191, 0.5026], ["O", 0.4913, 0.2062, 0.9531], ["N", 0.9573, 0.4262, 0.5572], ["Mg", 0.8153, 0.5698, 0.6623], ["Mg", 0.2362, 0.596, 0.624], ["Mg", 0.7251, 0.9708, 0.5732], ["Mg", 0.374, 0.2818, 0.5008], ["Mg", 0.452, 0.3025, 0.7721], ["Mg", 0.3691, 0.2194, 0.8489], ["O", 0.3357, 0.332, 0.734], ["Mg", 0.999, 0.4579, 0.8317], ["O", 0.2814, 0.9348, 0.8053], ["Mg", 0.1516, 0.509, 0.7654], ["O", 0.321, 0.9324, 0.6101], ["Mg", 0.2756, 0.6731, 0.8329], ["O", 0.3913, 0.3841, 0.5456], ["Mg", 0.4708, 0.5247, 0.7992], ["O", 0.628, 0.8339, 0.5885], ["Mg", 0.5153, 0.7973, 0.8647], ["Mg", 0.7473, 0.0698, 0.8339], ["N", 0.1906, 0.8497, 0.7021], ["Mg", 0.6884, 0.2719, 0.7656]]}, "definitions": "The barrier for holes is the channel's valence edge less the insulator's, and that for electrons is the insulator's conduction edge less the channel's. By our own rule, the glass's valence edge passes over one filled level for every 20 anions, which in oxides usually puts it 0.2 to 0.7 eV under the highest, and with nitrogen can put it further. Its conduction edge passes over up to as many empty levels that are spread over fewer than ten atoms.", "run_times": ["r²SCAN and HSE06 on the channel's crystal in our DFT code (8 atoms): 279 s on 16 vCPUs (AMD EPYC).", "melt, quench and vibrations of the glass with PET-MAD, 6 runs (140 atoms): 3,152 to 3,461 s each on 4 vCPUs (AMD EPYC).", "r²SCAN relaxation of the glass in our DFT code, 6 runs (140 atoms): 93 to 361 s each on 16 vCPUs (AMD EPYC).", "levels of the glass in our DFT code, once with HSE06 and twice with dielectric-dependent PBE0, 6 runs (140 atoms): 344 to 725 s each on 16 vCPUs (AMD EPYC, Intel Xeon).", "melt and quench of the insulator on the channel with PET-MAD, 10 runs (291 atoms): 701 to 1,598 s each on 16 vCPUs (AMD EPYC, Intel Xeon).", "r²SCAN relaxation of the stack in our DFT code, 10 runs (291 atoms): 402 to 1,300 s each on 16 vCPUs (Intel Xeon)."]}